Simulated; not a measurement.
{"formula": "ScGa7N8", "space_group": "Cm", "property": "Seebeck coefficient against doping and temperature", "of": {"carriers": "electrons"}, "method": {"name": "Boltzmann equation at a constant relaxation time, on HSE06's bands with spin–orbit coupling, as our own script fitted them to its levels and r²SCAN's", "program": "The DFT code and BoltzTraP2 26.3.1"}, "notes": ["BoltzTraP2 interpolated the bands from 217 k-points that symmetry leaves distinct, and misses further points near the edges by about 1 meV.", "Each mass is that of one parabolic band with as many electrons and the same conductivity or Seebeck coefficient.", "The values without an axis are for grains of all orientations side by side. In so low a symmetry the axes are the conductivity's principal ones, which are found anew at each doping and temperature.", "While one sign of carrier conducts, the coefficient depends on how the relaxation time changes with energy, and not on its length. The second set of values has scattering in proportion to the density of states, which in doped crystals missed measurements by more, nearly always falling short, and sometimes had the wrong sign.", "The highest power factor is sought among the dopings of 10¹⁷ to 10²¹ per cm³ that give the coefficient the carriers' own sign, and leave the Fermi level within 0.5 eV of the gap.", "Doping only moves the Fermi level in the static crystal's bands, which is crude at 10²¹ per cm³. Phonon drag and polarons are left out, and whether the crystal can be so doped or so heated isn't calculated.", "The remaining notes are on the crystal's structure and ground state.", "The gap in r²SCAN is typically 20 to 30% too narrow, by our tests."], "caution": "Some of these results are doubtful; see the notes after them.", "structure": {"cell": {"a": 10.434, "b": 6.445, "c": 7.64, "beta": 133}, "sites": [["Sc", "2a", 0, 0, 0], ["Ga", "2a", 0.0884, 0, 0.6671], ["Ga", "2a", 0.504, 0, 0.0043], ["Ga", "2a", 0.5812, 0, 0.6645], ["Ga", "4b", 0.2518, 0.2526, 0.5012], ["Ga", "4b", 0.338, 0.248, 0.1709], ["N", "2a", 0.1984, 0, 0.9997], ["N", "2a", 0.2771, 0, 0.6679], ["N", "2a", 0.6937, 0, 0.0023], ["N", "2a", 0.7623, 0, 0.6538], ["N", "4b", 0.027, 0.2599, 0.1763], ["N", "4b", 0.4406, 0.2518, 0.5021]], "relaxed_in": "r²SCAN", "starting_structure": "an ordered model of a disordered alloy, made by putting other elements into a structure from the Materials Project or the Crystallography Open Database and relaxing it with the learned potential PET-OMat"}, "values": {"net_doping_per_cm3": [1e+18, 1e+19, 1e+20, 1e+21], "seebeck_coefficient_microvolt_per_K": {"300 K": [-300, -126, -33, null], "600 K": [-390, -201, -65, null], "900 K": [-444, -251, -94, null]}, "seebeck_coefficient_with_scattering_by_density_of_states_microvolt_per_K": {"300 K": [-251, -90, -16, null], "600 K": [-339, -155, -34, null], "900 K": [-391, -200, -54, null]}, "seebeck_coefficient_by_axis_microvolt_per_K": {"best conducting": {"300 K": [-300, -126, -33, null], "600 K": [-390, -201, -65, null], "900 K": [-444, -251, -94, null]}, "second": {"300 K": [-300, -126, -33, null], "600 K": [-390, -201, -65, null], "900 K": [-444, -251, -94, null]}, "third": {"300 K": [-300, -126, -33, null], "600 K": [-390, -201, -65, null], "900 K": [-444, -251, -94, null]}}, "conductivity_over_relaxation_time_1e18_per_ohm_m_s": {"300 K": [0.12, 1.2, 10, null], "600 K": [0.12, 1.2, 10, null], "900 K": [0.11, 1.1, 10, null]}, "conductivity_over_relaxation_time_by_axis_1e18_per_ohm_m_s": {"best conducting": {"300 K": [0.13, 1.2, 11, null], "600 K": [0.12, 1.2, 10, null], "900 K": [0.12, 1.1, 10, null]}, "second": {"300 K": [0.12, 1.2, 11, null], "600 K": [0.12, 1.2, 10, null], "900 K": [0.11, 1.1, 10, null]}, "third": {"300 K": [0.12, 1.2, 10, null], "600 K": [0.12, 1.2, 10, null], "900 K": [0.11, 1.1, 10, null]}}, "fermi_level_above_the_conduction_band_bottom_eV": {"300 K": [-0.02, 0.07, 0.32, null], "600 K": [-0.1, 0.04, 0.31, null], "900 K": [-0.21, -0.01, 0.3, null]}, "conductivity_mass_in_electron_masses": {"300 K": [0.23, 0.23, 0.27, null], "600 K": [0.24, 0.24, 0.27, null], "900 K": [0.25, 0.25, 0.28, null]}, "seebeck_mass_in_electron_masses": {"300 K": [0.22, 0.22, 0.24, null], "600 K": [0.22, 0.23, 0.24, null], "900 K": [0.23, 0.23, 0.24, null]}, "highest_power_factor_over_relaxation_time_1e10_W_per_m_K2_s": {"300 K": 1.9, "600 K": 5.3, "900 K": 9.5}, "doping_at_that_power_factor_per_cm3": {"300 K": 9e+18, "600 K": 3e+19, "900 K": 5e+19}, "seebeck_coefficient_at_that_power_factor_microvolt_per_K": {"300 K": -131, "600 K": -136, "900 K": -136}, "gap_of_these_bands_eV": 3.38}, "ground_state": {"method": "r²SCAN", "program": "dft", "energy_above_hull_meV_per_atom": 71, "magnetic_order": "none"}, "notes_on_the_results": {"notes": ["The bands are r²SCAN's, corrected by a fit to HSE06's own levels at 40 k-points. Near the edges the fit misses a point that is left out of it by about 2 meV, on average.", "The bands have a gap of 3.38 eV, against a gap of 2.57 eV in r²SCAN with spin–orbit coupling.", "Within 0.3 eV of their bottom, the conduction bands have minima at Γ (one valley).", "A null Seebeck coefficient at one doping is where the Fermi level would lie over 0.5 eV beyond the gap, which wasn't calculated."], "on_the_method": {"known_error": "In our only tests with gaps over 1 eV in r²SCAN, on three oxides and TiCoSb, whose gaps reach 2.2 eV, it fell short of all 14 measured coefficients, typically by a third."}}, "run_times": {"this_property": ["r²SCAN+SOC single point with band energies, 6 runs (16 atoms, 45 k-points): from 12 s (bands at 3 k-points) to 36 s (bands at 68 k-points) on 16 vCPUs (AMD EPYC), summing to 2.7 min.", "Gaussian-process model of a hybrid's correction to the bands, 3 runs: 2 s each on 4 vCPUs (AMD EPYC), summing to 6 s.", "HSE06+SOC single point with band energies, 3 runs (16 atoms, 3×3×3 k-mesh, light settings): from 2.2 min to 2.9 min (both of those: bands at 9 k-points) on 16 vCPUs (AMD EPYC), summing to 7.5 min.", "BoltzTraP2, band interpolation and Boltzmann transport (16 atoms, 16 bands, 217 irreducible k-points): 8 s on 4 vCPUs (AMD EPYC).", "BoltzTraP2, band interpolation and search for valleys (16 atoms, 16 bands, 217 irreducible k-points): 3 s on 4 vCPUs (AMD EPYC).", "Together these used 2.7 vCPU-hours."]}}